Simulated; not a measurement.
{"formula": "AgZn4Al5", "space_group": "C2/m", "property": "orbital make-up of the electronic states", "method": {"name": "r²SCAN, with Löwdin's projections of the states", "program": "our DFT code", "known_error": "In our tests on 61 crystals, our DFT code and VASP agreed within 0.05 eV on a centre and 1 point on a share nine times in ten, but another choice of orbitals often changes a share by 10 to 60% of itself, and typically moves a centre by 0.1 eV, or by 0.3 for an early metal's d and 0.7 for a metal's p."}, "notes": ["Our DFT code projects the states on free atoms' orbitals, made orthogonal by Löwdin's method, and our own script averages over energy, so counts and shares are approximate.", "A shell's centre is the mean energy of the middle 80% of its filled states, over all its element's atoms, and its marks are the means around their 10% and 90% points. Its count includes its share of the bonds, so a formally empty shell has one too.", "In our tests against measurement (in arXiv:1505.05245 and arXiv:2007.11150), r²SCAN put the d states of Zn and Cd 1.6 to 3.2 eV too high.", "Energies are from the Fermi level, and states are counted down to −12 eV, or −17 for Zn 3d and Al 3p. A shell may have gaps between its marks, so its centre is a mean and needn't be a level. Weight in a distant band can pull a mark far out, and the centre too.", "Densities of states are of both spins, and are converged to about 5%, except beside narrow peaks and in dips. Those at the Fermi level are averaged over about 0.1 eV, so beside a steep edge they take in its tail."], "caution": "Some of these results are doubtful; see the notes after them.", "structure": {"cell": {"a": 8.839, "b": 3.974, "c": 8.886, "beta": 90.31}, "sites": [["Ag", "2a", 0, 0, 0], ["Zn", "4i", 0.1992, 0, 0.5988], ["Zn", "4i", 0.4013, 0, 0.2054], ["Al", "2d", 0, 0.5, 0.5], ["Al", "4i", 0.1031, 0, 0.3019], ["Al", "4i", 0.2969, 0, 0.8975]], "relaxed_in": "r²SCAN", "starting_structure": "a calculated one from the Alexandria database"}, "values": {"filled_shells": {"Ag 4d": {"electrons_per_atom": 9.7, "centre_eV": -6.0, "lower_mark_eV": -7.0, "upper_mark_eV": -4.5}, "Zn 3d": {"electrons_per_atom": 9.9, "centre_eV": -7.97, "lower_mark_eV": -8.4, "upper_mark_eV": -7.5}, "Al 3p": {"electrons_per_atom": 2.6, "centre_eV": -4.4, "lower_mark_eV": -8.7, "upper_mark_eV": -0.9}}, "states_at_the_fermi_level_per_eV_per_atom": 0.31, "mean_states_per_eV_per_atom_in_ranges_from_the_fermi_level": {"−1.5 to 0 eV": 0.3, "−0.3 to 0 eV": 0.3, "0 to 0.3 eV": 0.32, "0 to 1.5 eV": 0.32}, "shares_at_the_fermi_level_percent": {"Al 3p": 48, "Ag 4d": 2, "Zn 3d": 2, "the rest": 48}, "states_at_the_fermi_level_per_eV_per_atom_of_its_element": {"Ag 4d": 0.073, "Zn 3d": 0.014, "Al 3p": 0.3}}, "ground_state": {"method": "r²SCAN", "program": "our DFT code", "energy_above_hull_meV_per_atom": 63, "magnetic_order": "none"}, "notes_on_the_results": {"notes": ["Within 1.5 eV of the Fermi level the density of states, per eV and atom and averaged over about 0.1 eV, is highest (0.35) at the upper end of that range. Within 1.5 eV of the Fermi level it is lowest (0.29) at −0.40 eV.", "The rest of the states lies in shells that aren't named, such as most elements' outer s, or in no orbital, as between the atoms. At the Fermi level it is so large that the named shells are a poor description. Most metals' empty p shells aren't projected on, so their neighbours' counts and shares take in part of that weight."]}, "run_times": {"this_property": ["Our DFT code, r²SCAN single point with density of states (10 atoms, 400 k-points, 2,592-point k-mesh for the density of states): 28 s on 16 vCPUs (AMD EPYC)."]}}